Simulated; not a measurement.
{"formula": "TiRuOsSi", "space_group": "F-43m", "property": "band gap", "method": {"name": "HSE06, without phonons or spin–orbit coupling, but for the values that name the coupling", "program": "dft", "known_error": "In our tests on 13 compounds of Ru, Rh or Os without moments, to which it gave under 2.3 eV, HSE06's gap was always wider than the measured one, by 0.35 eV on average."}, "notes": ["The change that spin–orbit coupling makes to the gap is from HSE06 made self-consistent with it."], "structure": {"cell": {"a": 5.983}, "sites": [["Ti", "4a", 0, 0, 0], ["Ru", "4c", 0.25, 0.25, 0.25], ["Os", "4d", 0.75, 0.75, 0.75], ["Si", "4b", 0.5, 0.5, 0.5]], "relaxed_in": "r²SCAN", "starting_structure": "a calculated one from the Open Quantum Materials Database"}, "values": {"band_gap_eV": 0.73, "gap_type": "indirect", "valence_top_at": "Γ", "conduction_bottom_at": "X", "least_direct_gap_eV": 1.58, "least_direct_gap_at": "X", "band_gap_with_spin_orbit_eV": 0.67, "least_direct_gap_with_spin_orbit_eV": 1.53}, "ground_state": {"method": "r²SCAN", "program": "dft", "energy_above_hull_meV_per_atom": 0, "band_gap_eV": 0.09, "band_gap_with_spin_orbit_eV": 0.0, "magnetic_order": "none"}, "run_times": {"this_property": ["HSE06 single point with band energies (4 atoms, 7×7×7 k-mesh, bands at 1 k-point): 8 s on 16 vCPUs (AMD EPYC).", "HSE06 single point (4 atoms, 4×4×4 k-mesh): 4 s on 16 vCPUs (AMD EPYC).", "HSE06+SOC single point (4 atoms, 4×4×4 k-mesh): 42 s on 16 vCPUs (Intel Xeon).", "Together these used 14 vCPU-minutes."]}}